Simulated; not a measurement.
{"formula": "NaTl3(SeO4)2", "space_group": "P-3m1", "property": "orbital make-up of the electronic states", "method": {"name": "r²SCAN, with Löwdin's projections of the states", "program": "our DFT code", "known_error": "In our tests on 61 crystals, our DFT code and VASP agreed within 0.05 eV on a centre and 1 point on a share nine times in ten, but another choice of orbitals often changes a share by 10 to 60% of itself, and typically moves a centre by 0.1 eV, or by 0.3 for an early metal's d and 0.7 for a metal's p."}, "notes": ["Our DFT code projects the states on free atoms' orbitals, made orthogonal by Löwdin's method, and our own script averages over energy, so counts and shares are approximate.", "A shell's centre is the mean energy of the middle 80% of its filled states, over all its element's atoms, and its marks are the means around their 10% and 90% points. Its count includes its share of the bonds, so a formally empty shell has one too.", "What a shell has below the lowest energy that is counted, as in the 2s bands of N, O and F, is left out, so its count can be short.", "Energies are from the valence-band top, and states are counted down to −12 eV, or −17 for Tl 6s. A shell may have gaps between its marks, so its centre is a mean and needn't be a level. Weight in a distant band can pull a mark far out, and the centre too.", "The shares of the highest filled and the lowest empty state are means over any states that are degenerate with them. Those within 0.3 eV can differ, since a flatter band nearby can outweigh that state.", "The rest of the states lies in shells that aren't named, such as most elements' outer s, or in no orbital, as between the atoms. Most metals' empty p shells aren't projected on, so their neighbours' counts and shares take in part of that weight.", "These states are calculated without spin–orbit coupling, which would split Se 4p and Tl 6p.", "The remaining notes are on the crystal's structure and ground state.", "The gap in r²SCAN is typically 20 to 30% too narrow, by our tests.", "With spin–orbit coupling a gap in r²SCAN is usually too narrow, so it needn't be nearer the real one than the gap without."], "structure": {"cell": {"a": 5.971, "c": 7.721}, "sites": [["Na", "1a", 0, 0, 0], ["Tl", "1b", 0, 0, 0.5], ["Tl", "2d", "1/3", "2/3", 0.1763], ["Se", "2d", "1/3", "2/3", 0.727], ["O", "2d", "1/3", "2/3", 0.5152], ["O", "6i", 0.1832, 0.8168, 0.802]], "relaxed_in": "r²SCAN", "starting_structure": "a calculated one, made by putting other elements into a structure from the Materials Project or the Crystallography Open Database and relaxing it with the learned potential PET-OMat"}, "values": {"filled_shells": {"Tl 6s": {"electrons_per_atom": 1.9, "centre_eV": -2.28, "lower_mark_eV": -4.5, "upper_mark_eV": -0.3}, "Tl 6p": {"electrons_per_atom": 0.5, "centre_eV": -2.88, "lower_mark_eV": -6.4, "upper_mark_eV": -1.2}, "Se 4p": {"electrons_per_atom": 1.4, "centre_eV": -5.56, "lower_mark_eV": -5.9, "upper_mark_eV": -4.5}, "O 2p": {"electrons_per_atom": 4.9, "centre_eV": -2.41, "lower_mark_eV": -6.0, "upper_mark_eV": -0.7}}, "shares_within_0.3_eV_of_the_valence_band_top_percent": {"O 2p": 56, "Tl 6s": 41, "Tl 6p": 1, "the rest": 2}, "shares_within_0.3_eV_of_the_conduction_band_bottom_percent": {"Tl 6p": 63, "O 2p": 15, "Se 4p": 1, "Tl 6s": 1, "the rest": 20}, "shares_of_the_highest_filled_state_percent": {"O 2p": 54, "Tl 6s": 43, "Tl 6p": 1, "the rest": 2}, "shares_of_the_lowest_empty_state_percent": {"Tl 6p": 66, "O 2p": 12, "Se 4p": 1, "the rest": 21}}, "ground_state": {"method": "r²SCAN", "program": "our DFT code", "energy_above_hull_meV_per_atom": 4, "magnetic_order": "none"}, "run_times": {"this_property": ["Our DFT code, r²SCAN single point with density of states (14 atoms, 100 k-points, 847-point k-mesh for the density of states): 18 s on 16 vCPUs (Intel Xeon)."]}}